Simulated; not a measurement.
{"material": "amorphous SiO₂/largely crystalline HfO₂ with an oxide layer of 50% Ge and 50% Tl", "family": "dipole layers between amorphous silica and largely crystalline hafnia", "design": {"dopant": "Tl", "codopant": "Ge", "share": 50}, "added_cations_1e14_per_cm2": {"Ge": 3.63, "Tl": 3.63}, "method": "Learned potentials made this structure. NEP89 quenched the two films, and PET-MAD relaxed them, and then, with every mass set to 25 u, melted the middle of the stack at 5000 K, held it at 3200 K for 4.5 ps, cooled it to 1400 K in 9 ps and then to 100 K, and relaxed it. r²SCAN at 500 eV (PAW, Γ point, dipole correction) then relaxed it for up to 12 steps, towards 0.12 eV/Å. Atoms tagged 0 stayed where the potentials put them, and those tagged 2 moved as one body. The undoped stacks' and crystalline oxides' values were calculated beforehand in the DFT code, with the same PAW files. A threshold shift is the vacuum step of a blank, which is the same stack with a layer of HfO₂, less this stack's.", "check_against_measurements": "This method missed its check: for six elements, differences between mean shifts were 0.32 V off, where 0.25 was allowed and predicting no change gives 0.44. That supports a large change's direction, and not its size. The other quantities are unchecked. No measured shift was compared for Ge. No measured shift was compared for Tl.", "limits": "There is no silicon channel, gate metal or fixed charge, and the layer was put at the interface by hand. The potentials have no explicit long-range electrostatics. PET-MAD's energies favour large dipoles more than r²SCAN's do, so it probably exaggerates differences between layers. The slab's free faces can set its gap. The melt's height is fixed by an assumed volume for each oxide, which the added thickness mostly repeats.", "note": "This is one small glass. Its step scatters from glass to glass by 0.6 to 1.2 V, depending on the layer, so only the mean of many is a prediction. A state's shares are as the DFT code divides it among the atoms, and another division would give other shares.", "zero_of_the_shifts": "The blank only adds HfO₂ to HfO₂, which should shift nothing, yet its vacuum step lies 0.26 ± 0.05 V from that of the stack with no layer, for an unknown cause. So the zero of these shifts is unsure by about that much, and those from the blank were mostly more negative than the measured ones.", "threshold_shift_of_all_cells_V": {"mean": -0.809, "standard_error": 0.084, "cells": 128, "mean_from_the_stack_with_no_layer": -0.544}, "r2SCAN": {"vacuum_step_hafnia_less_silica_eV": -1.421, "slab_gap_eV": 3.942, "highest_filled_state_shares": {"O": 0.76, "Si": 0.0, "Hf": 0.03, "Ge": 0.01, "Tl": 0.21}, "lowest_empty_state_shares": {"O": 0.34, "Si": 0.0, "Hf": 0.05, "Ge": 0.04, "Tl": 0.57}, "threshold_shift_V": -0.099, "largest_force_left_eV_per_angstrom": 0.1, "dopants": {"Ge": {"effective_coordination_number": 4.22, "oxygen_bond_angstrom": 1.782, "share_of_its_oxygens_on_Si": 0.06, "share_of_its_oxygens_on_Hf": 0.81}, "Tl": {"effective_coordination_number": 2.89, "oxygen_bond_angstrom": 2.645, "share_of_its_oxygens_on_Si": 0.27, "share_of_its_oxygens_on_Hf": 0.64}}, "Si_O_Si_bridges": 48, "oxygens_on_one_Si": 1, "O_O_bonds": 0}, "structure_from_the_learned_potentials": {"cell_angstrom": [10.5, 10.5, 29.0], "elements": "O Si O Si O O O Si O O Si Si O O Si Si O Si O Si O O O O O O Si O O Si Si O Si O O O O O O O O O Si O Si Si Si Si O O O O O O O O Si Si O O O O Si Si O O Si O O O O Si O O Hf O Hf O O O O O O O Hf Hf O Hf O O O O O O O O O O O Hf O Hf O O O Hf Hf O Hf O Hf O O O O Hf O O O O O Hf Hf Hf O Hf O Hf O O O O O Hf Hf O Hf Hf Hf O Hf O Hf O O O Ge O Ge Ge Tl O Tl Tl O Tl O Ge O O O O", "tags": "100110101110011100010110001110011100100000011001011110001000101100111110121121111111111222122111222222212111222122212121222111112221211222211122111111111111111111", "positions_angstrom": [[6.114, 1.242, 12.12], [8.084, 5.656, 6.476], [2.458, 1.23, 7.673], [0.64, 1.641, 11.712], [4.09, 6.088, 9.79], [4.621, 7.228, 5.382], [2.556, 3.142, 9.698], [8.967, 0.831, 7.061], [4.109, 7.208, 12.136], [5.779, 8.062, 10.273], [2.965, 3.409, 11.238], [7.81, 8.662, 6.678], [7.625, 8.585, 8.311], [8.368, 6.751, 10.417], [3.167, 6.363, 11.096], [6.579, 9.157, 9.399], [8.011, 5.58, 8.105], [2.859, 3.557, 5.644], [8.404, 7.239, 6.15], [8.338, 6.684, 12.042], [5.014, 1.647, 7.119], [9.166, 7.922, 12.601], [9.863, 2.676, 11.864], [6.356, 9.006, 6.046], [0.539, 3.223, 7.841], [4.599, 8.04, 7.845], [5.984, 2.531, 11.136], [9.328, 4.366, 9.99], [6.74, 6.745, 12.4], [5.016, 5.669, 5.796], [3.93, 6.607, 8.271], [7.332, 10.067, 10.514], [1.238, 7.394, 9.103], [2.691, 4.944, 11.691], [9.648, 1.973, 6.112], [4.716, 5.544, 7.373], [0.898, 1.019, 10.223], [10.43, 6.488, 8.829], [6.643, 5.344, 5.712], [5.637, 10.237, 8.635], [2.336, 6.854, 8.029], [2.965, 3.714, 7.255], [6.07, 1.26, 8.266], [7.289, 3.436, 11.457], [5.618, 7.772, 11.87], [10.417, 3.417, 6.322], [4.815, 8.59, 6.316], [9.73, 9.564, 12.592], [9.85, 0.458, 8.355], [9.911, 9.539, 10.889], [8.287, 10.379, 12.899], [2.003, 2.444, 12.127], [1.854, 7.186, 10.616], [3.967, 4.629, 5.049], [7.546, 1.38, 7.619], [0.984, 8.976, 8.921], [6.922, 10.346, 12.052], [3.644, 0.997, 6.531], [3.87, 9.921, 6.1], [9.304, 4.615, 6.092], [4.553, 3.184, 11.516], [1.226, 3.705, 5.34], [9.047, 5.812, 9.308], [8.862, 3.882, 11.458], [8.76, 9.914, 6.273], [3.258, 1.998, 5.284], [0.121, 10.21, 9.588], [5.865, 9.216, 12.605], [5.966, 2.2, 9.564], [8.904, 5.188, 12.457], [0.283, 7.054, 15.804], [2.073, 2.758, 8.207], [9.147, 9.336, 16.658], [3.217, 9.097, 22.13], [8.56, 3.666, 18.243], [8.395, 7.645, 20.257], [1.465, 7.983, 22.415], [1.703, 7.931, 20.391], [2.816, 9.901, 18.761], [2.444, 1.425, 15.48], [8.099, 7.261, 15.139], [10.422, 7.509, 18.485], [4.91, 2.466, 20.297], [5.982, 5.771, 15.311], [3.276, 1.111, 19.875], [3.17, 6.274, 19.838], [0.157, 9.952, 18.913], [10.216, 0.07, 23.518], [8.464, 4.168, 23.944], [4.963, 4.167, 23.951], [4.65, 0.309, 16.785], [8.467, 1.362, 23.893], [1.467, 9.422, 23.942], [4.967, 7.73, 19.794], [4.702, 3.312, 16.398], [8.173, 4.61, 16.488], [10.215, 9.097, 22.129], [8.464, 9.419, 23.944], [4.965, 6.61, 23.894], [3.217, 5.317, 23.52], [10.212, 1.32, 21.933], [3.217, 0.066, 23.521], [1.462, 6.611, 23.887], [10.294, 9.264, 14.201], [1.461, 1.363, 23.89], [10.109, 1.263, 19.776], [10.095, 6.053, 19.864], [7.542, 7.217, 17.875], [6.715, 0.068, 23.52], [3.218, 3.848, 22.129], [8.464, 2.732, 22.418], [8.5, 2.5, 20.276], [6.711, 3.848, 22.13], [3.217, 1.32, 21.938], [4.966, 9.418, 23.947], [4.839, 9.264, 18.177], [6.71, 6.571, 21.938], [8.471, 10.463, 19.974], [6.713, 9.099, 22.128], [1.451, 1.995, 20.263], [10.215, 6.57, 21.934], [8.464, 7.983, 22.418], [6.714, 5.316, 23.522], [1.224, 5.99, 17.091], [1.45, 5.36, 20.105], [8.675, 8.928, 18.591], [6.806, 9.888, 18.236], [4.355, 5.917, 16.461], [1.468, 4.169, 23.944], [3.216, 6.571, 21.936], [4.969, 1.361, 23.896], [2.392, 7.414, 18.041], [8.466, 6.608, 23.888], [4.916, 3.709, 18.633], [6.609, 6.374, 19.678], [10.216, 3.846, 22.129], [4.965, 7.98, 22.419], [1.467, 2.732, 22.416], [10.216, 5.317, 23.517], [3.359, 5.091, 18.136], [6.763, 1.055, 19.775], [3.359, 2.268, 18.244], [4.964, 2.73, 22.421], [6.714, 1.322, 21.936], [6.005, 5.328, 17.908], [4.955, 5.147, 20.167], [1.417, 8.72, 18.863], [9.722, 2.088, 17.996], [7.366, 6.189, 16.374], [9.559, 8.196, 15.378], [6.622, 3.477, 14.662], [4.748, 7.817, 16.819], [2.688, 9.614, 14.444], [0.032, 1.656, 15.388], [5.017, 0.005, 19.907], [7.07, 0.15, 15.701], [0.37, 0.413, 12.715], [3.735, 1.814, 16.53], [6.706, 2.569, 18.362], [10.336, 4.854, 18.105], [8.272, 5.08, 19.721], [2.582, 5.655, 15.691]]}, "structure_after_r2SCAN": {"cell_angstrom": [10.5, 10.5, 29.0], "elements": "O Si O Si O O O Si O O Si Si O O Si Si O Si O Si O O O O O O Si O O Si Si O Si O O O O O O O O O Si O Si Si Si Si O O O O O O O O Si Si O O O O Si Si O O Si O O O O Si O O Hf O Hf O O O O O O O Hf Hf O Hf O O O O O O O O O O O Hf O Hf O O O Hf Hf O Hf O Hf O O O O Hf O O O O O Hf Hf Hf O Hf O Hf O O O O O Hf Hf O Hf Hf Hf O Hf O Hf O O O Ge O Ge Ge Tl O Tl Tl O Tl O Ge O O O O", "tags": "100110101110011100010110001110011100100000011001011110001000101100111110121121111111111222122111222222212111222122212121222111112221211222211122111111111111111111", "positions_angstrom": [[6.115, 1.236, 12.108], [8.084, 5.656, 6.476], [2.458, 1.23, 7.673], [0.654, 1.632, 11.715], [4.088, 6.073, 9.783], [4.621, 7.228, 5.382], [2.559, 3.142, 9.695], [8.967, 0.831, 7.061], [4.115, 7.207, 12.114], [5.79, 8.05, 10.262], [2.979, 3.402, 11.236], [7.81, 8.662, 6.678], [7.625, 8.585, 8.311], [8.372, 6.741, 10.425], [3.168, 6.354, 11.09], [6.58, 9.158, 9.399], [8.011, 5.58, 8.105], [2.859, 3.557, 5.644], [8.404, 7.239, 6.15], [8.342, 6.676, 12.049], [5.014, 1.647, 7.119], [9.159, 7.923, 12.603], [9.885, 2.676, 11.861], [6.356, 9.006, 6.046], [0.539, 3.223, 7.841], [4.599, 8.04, 7.845], [5.998, 2.529, 11.132], [9.339, 4.363, 9.986], [6.74, 6.725, 12.395], [5.016, 5.669, 5.796], [3.93, 6.607, 8.271], [7.343, 10.058, 10.513], [1.238, 7.393, 9.102], [2.697, 4.934, 11.692], [9.648, 1.973, 6.112], [4.716, 5.544, 7.373], [0.902, 1.01, 10.224], [10.43, 6.488, 8.829], [6.643, 5.344, 5.712], [5.637, 10.237, 8.635], [2.336, 6.854, 8.029], [2.965, 3.714, 7.255], [6.07, 1.26, 8.266], [7.309, 3.426, 11.441], [5.628, 7.762, 11.859], [10.417, 3.417, 6.322], [4.815, 8.59, 6.316], [9.724, 9.567, 12.607], [9.85, 0.458, 8.355], [9.919, 9.537, 10.9], [8.29, 10.395, 12.898], [2.031, 2.417, 12.114], [1.853, 7.175, 10.61], [3.967, 4.629, 5.049], [7.546, 1.38, 7.619], [0.984, 8.976, 8.921], [6.929, 10.344, 12.048], [3.644, 0.997, 6.531], [3.87, 9.921, 6.1], [9.304, 4.615, 6.092], [4.568, 3.189, 11.504], [1.226, 3.705, 5.34], [9.049, 5.809, 9.311], [8.878, 3.879, 11.457], [8.76, 9.914, 6.273], [3.258, 1.998, 5.284], [0.116, 10.206, 9.591], [5.882, 9.204, 12.591], [5.966, 2.198, 9.562], [8.915, 5.182, 12.457], [0.332, 7.108, 15.852], [2.073, 2.758, 8.207], [9.123, 9.323, 16.69], [3.19, 9.065, 22.176], [8.534, 3.65, 18.291], [8.37, 7.628, 20.298], [1.437, 7.951, 22.461], [1.676, 7.922, 20.442], [2.788, 9.883, 18.818], [2.429, 1.447, 15.502], [8.137, 7.2, 15.176], [10.398, 7.499, 18.538], [4.865, 2.45, 20.344], [5.968, 5.764, 15.345], [3.244, 1.097, 19.924], [3.144, 6.25, 19.884], [0.135, 9.936, 18.958], [10.188, 0.038, 23.564], [8.437, 4.136, 23.99], [4.936, 4.135, 23.998], [4.603, 0.289, 16.854], [8.439, 1.33, 23.939], [1.44, 9.39, 23.988], [4.945, 7.717, 19.868], [4.694, 3.295, 16.448], [8.137, 4.57, 16.522], [10.187, 9.066, 22.175], [8.436, 9.388, 23.99], [4.937, 6.578, 23.94], [3.189, 5.285, 23.566], [10.185, 1.288, 21.98], [3.19, 0.035, 23.567], [1.434, 6.58, 23.933], [10.268, 9.265, 14.218], [1.434, 1.331, 23.937], [10.087, 1.248, 19.816], [10.052, 6.046, 19.906], [7.542, 7.188, 17.914], [6.688, 0.036, 23.566], [3.19, 3.816, 22.175], [8.436, 2.7, 22.464], [8.485, 2.481, 20.322], [6.684, 3.817, 22.177], [3.189, 1.289, 21.984], [4.938, 9.386, 23.994], [4.818, 9.244, 18.24], [6.682, 6.539, 21.984], [8.453, 10.451, 20.016], [6.685, 9.067, 22.174], [1.426, 1.969, 20.312], [10.187, 6.538, 21.98], [8.436, 7.951, 22.464], [6.686, 5.285, 23.568], [1.213, 5.975, 17.134], [1.412, 5.357, 20.128], [8.658, 8.915, 18.636], [6.783, 9.867, 18.286], [4.342, 5.89, 16.504], [1.44, 4.138, 23.99], [3.189, 6.539, 21.983], [4.941, 1.329, 23.942], [2.369, 7.394, 18.089], [8.439, 6.577, 23.934], [4.895, 3.681, 18.672], [6.579, 6.349, 19.719], [10.189, 3.814, 22.175], [4.938, 7.949, 22.465], [1.439, 2.7, 22.463], [10.188, 5.286, 23.563], [3.341, 5.076, 18.187], [6.737, 1.029, 19.822], [3.329, 2.248, 18.284], [4.937, 2.698, 22.467], [6.686, 1.291, 21.982], [5.986, 5.31, 17.947], [4.937, 5.121, 20.213], [1.397, 8.7, 18.904], [9.699, 2.075, 18.042], [7.353, 6.166, 16.41], [9.562, 8.192, 15.413], [6.599, 3.49, 14.656], [4.744, 7.778, 16.909], [2.577, 9.717, 14.372], [0.018, 1.733, 15.411], [4.989, -0.004, 19.955], [7.021, 0.124, 15.75], [0.383, 0.406, 12.722], [3.715, 1.802, 16.574], [6.682, 2.546, 18.415], [10.287, 4.857, 18.148], [8.234, 5.056, 19.773], [2.565, 5.609, 15.746]]}, "run_times": ["melt and quench of 2 cells with the learned potential PET-MAD, 64 runs (162 atoms): 2,270 to 5,699 s each on 4 vCPUs (AMD EPYC, Intel Xeon).", "r²SCAN relaxation, 128 runs (162 atoms): 89 to 699 s each on 16 vCPUs (AMD EPYC, Intel Xeon).", "HSE06 single point, 4 runs (162 atoms): 408 to 1,136 s each on 16 vCPUs (AMD EPYC, Intel Xeon)."]}